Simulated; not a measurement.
{"formula": "Ta2Nb3W2", "space_group": "C2/m", "property": "relaxed structure and formation energy", "method": {"name": "r²SCAN", "program": "dft", "known_error": "On alloys and other crystals with few anions or none in our tests, it missed measured formation enthalpies by 0.05 eV per atom and volumes by 1.5% on average. Its competing phases and elements may have used any of our builds. Put on one zero, their energies agreed within 0.13 meV per atom in nine of ten, but about one magnetic run in fifty ended in another state."}, "notes": ["A learned potential took the relaxation's first steps, and DFT finished it. No distortion of lower symmetry was looked for, except any that an order of spins or orbitals brings, so the crystal may be unstable against one.", "The values with spin–orbit coupling rest on a further run, with no atom moved. All the others leave it out.", "The hull is built from a list of measured and predicted phases of these elements, in the same method. Most of those were relaxed by a learned potential and then loosely by DFT, which in a few left the potential's cell as it was.", "In our tests the cohesive energies of 22 transition metals missed by 0.4 eV per atom on average, and a compound carries its elements' errors in proportion.", "The states at the Fermi level are averaged over about 0.1 eV.", "A label such as Nb1 counts that element's sites, in the structure's order.", "The formation energy is relative to bcc Ta, bcc Nb and bcc W.", "Our list of phases has no other structure of this formula, so none was compared."], "values": {"formation_energy_eV_per_atom": -0.037, "energy_above_hull_meV_per_atom": 24, "cohesive_energy_eV_per_atom": 7.34, "band_gap_eV": 0.0, "states_at_fermi_level_per_eV_per_atom": 1.0, "unenhanced_sommerfeld_coefficient_mJ_per_K2_per_mol_of_atoms": 2.36, "density_g_per_cm3": 13.81, "volume_Å3_per_atom": 17.32, "magnetic_order": "none", "formation_energy_with_spin_orbit_eV_per_atom": -0.031, "band_gap_with_spin_orbit_eV": 0.0, "states_at_fermi_level_with_spin_orbit_per_eV_per_atom": 1.0, "dimensions_of_bonding": 3, "is_polar": false, "nearest_neighbours_Å": {"W–W": 2.75, "Nb–W": 2.79, "Ta–W": 2.79}, "neighbours": {"Ta": "5 W (2 at 2.79, 1 at 2.83 and 2 at 3.25 Å), 7 Nb at 2.83 to 3.20 Å and 2 Ta at 2.86 and 3.32 Å", "Nb1": "4 W (2 at 2.81 and 2 at 3.26 Å), 6 Nb (2 at 2.82 and 4 at 3.29 Å) and 4 Ta at 2.83 Å", "Nb2": "4 W (2 at 2.79, 1 at 2.80 and 1 at 3.33 Å), 5 Nb (1 at 2.82, 2 at 2.87 and 2 at 3.29 Å) and 5 Ta (1 at 2.88, 1 at 2.89 and 3 at 3.20 Å)", "W": "3 W (1 at 2.75 and 2 at 3.31 Å), 6 Nb (4 at 2.79 to 2.81 and 2 at 3.26 to 3.33 Å) and 5 Ta (2 at 2.79, 1 at 2.83 and 2 at 3.25 Å)"}, "lowest_mixture_of_other_formulas": [{"formula": "TaW", "space_group": "Imma", "share_of_atoms": 0.571, "formation_energy_eV_per_atom": -0.107, "structure_is_from": "OQMD"}, {"formula": "Nb", "share_of_atoms": 0.429}], "energy_above_that_mixture_meV_per_atom": 24}, "structure": {"cell": {"a": 9.808, "b": 4.579, "c": 5.429, "beta": 95.99}, "sites": [["Ta", "4i", 0.4246, 0, 0.712], ["Nb", "2a", 0, 0, 0], ["Nb", "4i", 0.2838, 0, 0.1541], ["W", "4i", 0.1389, 0, 0.572]], "relaxed_in": "r²SCAN", "before_relaxation": {"source": "a calculated one from the Alexandria database", "space_group": "C2/m", "cell": {"a": 9.824, "b": 4.58, "c": 5.49, "beta": 96.31}, "sites": [["Ta", "4i", 0.4251, 0, 0.711], ["Nb", "2a", 0, 0, 0], ["Nb", "4i", 0.284, 0, 0.1529], ["W", "4i", 0.1393, 0, 0.5716]]}}, "notes_on_the_results": {"notes": ["The relaxed crystal is itself among the listed phases, one from Alexandria.", "No lower state came from starting with parallel or opposed spins."]}, "run_times": {"relaxation_and_ground_state": ["The learned potential PET-MAD, first guess at the structure, which DFT may not use (7 atoms): 18 s on 4 vCPUs (AMD EPYC).", "r²SCAN single point, 16 runs (7 atoms): from 8 s (288 k-points, light settings) to 25 s (288 k-points, spin-polarised, light settings) on 4 vCPUs (AMD EPYC), summing to 4.1 min.", "r²SCAN single point, 4 runs: from 6 s (7 atoms, 750 k-points) to 18 s (14 atoms, 160 k-points, spin-polarised, light settings) on 16 vCPUs (AMD EPYC), summing to 47 s.", "r²SCAN relaxation, 2 runs (7 atoms): 12 s (320 k-points, 7 steps) and 17 s (750 k-points, 6 steps) on 16 vCPUs (AMD EPYC).", "r²SCAN single point with band energies (7 atoms, 384 k-points, bands at 501 k-points): 11 s on 16 vCPUs (AMD EPYC).", "r²SCAN single point with density of states (7 atoms, 162 k-points, 1,296-point k-mesh for the density of states): 7 s on 16 vCPUs (AMD EPYC).", "r²SCAN+SOC single point with density of states (7 atoms, 162 k-points, 1,296-point k-mesh for the density of states): 27 s on 16 vCPUs (AMD EPYC).", "Together these used 50 vCPU-minutes."]}}